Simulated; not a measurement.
{"formula": "Ce4O4I3Br", "space_group": "P4mm", "property": "relaxed structure and formation energy", "method": {"name": "r²SCAN+rVV10", "program": "dft", "known_error": "On layered crystals in our tests, it missed measured formation enthalpies by 0.08 eV per atom and volumes by 1.9% on average. Its competing phases and elements may have used any of our builds. Put on one zero, their energies agreed within 0.13 meV per atom in nine of ten, but about one magnetic run in fifty ended in another state."}, "notes": ["The hull is built from a list of measured and predicted phases of these elements, in the same method. Most of those were relaxed by a learned potential and then loosely by DFT, which in a few left the potential's cell as it was.", "A label such as Ce1 counts that element's sites, in the structure's order.", "Our list of phases has no other structure of this formula, so none was compared.", "r²SCAN leaves the 4f electron of trivalent Ce at the Fermi level, which can make an insulator a metal. A partly filled 4f shell has several states in r²SCAN, and a calculation can end in one that is up to 0.1 eV per atom above the lowest.", "Beside the open 4f shell of trivalent Ce, Eu or Yb, the gap in r²SCAN+rVV10 usually opens at the 4f levels, and was 4 to 8 times too narrow in our tests on five oxides.", "r²SCAN+rVV10 can choose the wrong magnetic order, or give one to a crystal that really has none.", "The moment on Ce is the spin alone, without the orbital moment, which opposes the spin and is usually larger."], "caution": "Some of these results are doubtful; see the notes after them.", "values": {"formation_energy_eV_per_atom": -3.047, "energy_above_hull_meV_per_atom": 4, "cohesive_energy_eV_per_atom": 5.93, "band_gap_eV": 0.38, "gap_is_direct": true, "least_direct_gap_eV": 0.38, "density_g_per_cm3": 6.13, "volume_Å3_per_atom": 24.48, "magnetic_order": "ferromagnetic", "kind_of_order_is_decided_in_this_method": false, "net_moment_μB_per_formula_unit": 4.0, "dimensions_of_bonding": 2, "is_polar": true, "nearest_neighbours_Å": {"Ce–O": 2.36, "Ce–Br": 3.27, "Ce–I": 3.44}, "neighbours": {"Ce1, Ce3 and Ce4": "4 O at 2.36 Å and 4 I at 3.44 to 3.45 Å [CeO₄I₄ square antiprism; more I from 4.20 Å]", "Ce2": "4 O at 2.37 Å, 4 Br at 3.27 Å, 8 Ce (4 at 3.73 and 4 at 4.10 Å) and 2 I at 4.16 and 4.22 Å", "O1 and O2": "4 Ce at 2.36 to 2.37 Å", "I1": "6 Ce (4 at 3.44, 1 at 4.16 and 1 at 4.20 Å)", "I2 and I3": "4 Ce at 3.44 to 3.45 Å", "Br": "4 Ce at 3.27 Å"}, "lowest_mixture_of_other_formulas": [{"formula": "CeOI", "space_group": "P4/nmm", "share_of_atoms": 0.75, "formation_energy_eV_per_atom": -2.994, "structure_is_by_analogy": true}, {"formula": "CeOBr", "space_group": "P4/nmm", "share_of_atoms": 0.25, "formation_energy_eV_per_atom": -3.223, "structure_is_from": "the Materials Project"}], "energy_above_that_mixture_meV_per_atom": 4}, "structure": {"cell": {"a": 4.096, "c": 17.507}, "sites": [["Ce", "1a", 0, 0, 0], ["Ce", "1a", 0, 0, 0.4775], ["Ce", "1b", 0.5, 0.5, 0.1344], ["Ce", "1b", 0.5, 0.5, 0.6119], ["O", "2c", 0.5, 0, 0.0675], ["O", "2c", 0.5, 0, 0.5453], ["I", "1a", 0, 0, 0.24], ["I", "1a", 0, 0, 0.7188], ["I", "1b", 0.5, 0.5, 0.8944], ["Br", "1b", 0.5, 0.5, 0.3908]], "relaxed_in": "r²SCAN+rVV10", "before_relaxation": {"source": "a calculated one, made by putting other elements into a structure from the Materials Project or the Crystallography Open Database and relaxing it with the learned potential PET-OMat", "space_group": "P4mm", "cell": {"a": 4.089, "c": 19.081}, "sites": [["Ce", "1a", 0, 0, 0], ["Ce", "1a", 0, 0, 0.49], ["Ce", "1b", 0.5, 0.5, 0.1239], ["Ce", "1b", 0.5, 0.5, 0.6139], ["O", "2c", 0.5, 0, 0.062], ["O", "2c", 0.5, 0, 0.5523], ["I", "1a", 0, 0, 0.2226], ["I", "1a", 0, 0, 0.7132], ["I", "1b", 0.5, 0.5, 0.9011], ["Br", "1b", 0.5, 0.5, 0.4065]]}}, "notes_on_the_results": {"notes": ["DFT reaches this structure both by itself and after a learned potential has taken the relaxation's first steps. No distortion of lower symmetry was looked for, except any that an order of spins or orbitals brings, so the crystal may be unstable against one.", "Through its 4 O, 2 to 4 I and 0 to 4 Br, each Ce shares faces with 4 to 8 Ce, edges with 0 to 4 Ce, and corners with 4 to 8 Ce.", "The strongest bonds, judged by their lengths, form layers, and the shortest contact between those is I–Br at 3.92 Å.", "The formation energy is relative to fcc Ce, O₂ molecules, solid I₂ and solid Br₂.", "The magnetic order is undecided, since the lowest states are too close to rank with confidence.", "Relaxing the crystal in its magnetic order failed or led to another order, so its structure is not its own minimum.", "A distortion to a lower symmetry shifts atoms by up to 0.02 Å, which is averaged out in the structure that is given.", "The band gap is direct, at Γ. Both edges of the gap belong to the majority spin. The valence bands are as high at Z, to within 0.01 eV. The calculation leaves out spin–orbit coupling, which may narrow or close its gap. In our tests on 207 iodides, it took 0.2 eV off the gap in the median, and up to 0.5.", "Its bands and formation energy have no values with spin–orbit coupling, since the further runs for that didn't find the crystal's magnetic state again. In r²SCAN+rVV10 their gaps are 0.36 eV with it and 0.37 eV without it, on their own k-mesh."]}, "run_times": {"relaxation_and_ground_state": ["r²SCAN+rVV10 single point, 21 runs (12 atoms, spin-polarised): from 3.1 min (32 k-points) to 15 min (64 k-points, light settings) on 4 vCPUs (Intel Xeon), summing to 2.7 h.", "r²SCAN+rVV10 single point, 18 runs (spin-polarised): from 84 s (24 atoms, 50 k-points, light settings) to 45 min (24 atoms, 80 k-points) on 16 vCPUs, summing to 3.2 h.", "r²SCAN+rVV10 relaxation, 9 runs (12 atoms, spin-polarised): from 95 s (32 k-points, 4 steps) to 20 min (243 k-points, 7 steps) on 16 vCPUs, summing to 70 min.", "r²SCAN+rVV10 relaxation, 6 runs (24 atoms, spin-polarised): from 14 min to 57 min (both of those: 80 k-points, 6 steps) on 32 vCPUs, summing to 3.8 h.", "r²SCAN+rVV10 relaxation, with its SCF unconverged, 9 runs (spin-polarised): from 3.2 min (12 atoms, 64 k-points) to 21 min (24 atoms, 80 k-points) on 16 vCPUs, summing to 70 min.", "r²SCAN+rVV10 single point (12 atoms, 64 k-points, light settings): 21 s on 4 vCPUs (Intel Xeon).", "r²SCAN+rVV10 single point, with its SCF unconverged, 2 runs (24 atoms, 80 k-points, spin-polarised): 6.7 to 15 min each on 16 vCPUs.", "r²SCAN+rVV10 single point with band energies, 4 runs (12 atoms, spin-polarised): from 7.6 min to 13 min (both of those: 160 k-points, bands at 146 k-points) on 16 vCPUs, summing to 46 min.", "r²SCAN+rVV10+SOC single point with band energies, with its SCF unconverged, 2 runs (12 atoms, 36 k-points): 23 min (with a search for the band edges over many further k-points) and 23 min (bands at 15 k-points) on 16 vCPUs (Intel Xeon).", "r²SCAN+rVV10+SOC single point with band energies, 2 runs (12 atoms, 36 k-points): 68 min (bands at 15 k-points) and 70 min (with a search for the band edges over many further k-points) on 16 vCPUs (Intel Xeon).", "Together these used 289 vCPU-hours."]}}